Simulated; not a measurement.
{"formula": "CsVO3", "space_group": "Pbcm", "property": "the band gap in LAK, TASK, mTASK or HLE17, semilocal stand-ins for a hybrid", "method": {"name": "a meta-GGA made for gaps, starting from the crystal as relaxed in r²SCAN", "program": "VASP 6.6.1", "settings": {"functional": "TASK"}, "run_in": "TASK", "in_general": "Each meta-GGA is self-consistent on the ground state's structure and magnetic order, without spin–orbit coupling. Against measured gaps, our mean signed errors for s–p semiconductors and for insulators over 4.5 eV were: TASK +0.1 and −0.5 eV, mTASK +0.4 and +0.5, LAK −0.2 and −2.4, HLE17 −0.3 and −1.7, and r²SCAN −0.6 and −2.5. All were low for oxides with empty d shells, and TASK averaged −0.7 in oxides and fluorides. VASP gives the levels, and our own scripts find the band edges. Any check in GPAW calls Libxc through a wrapper of our own for LAK and HLE17, and makes some of its PAW files afresh."}, "structure": {"cell": {"a": 5.458, "b": 12.305, "c": 5.783}, "sites": [["Cs", "4d", 0.0859, 0.0977, 0.25], ["V", "4d", 0.4494, 0.8279, 0.25], ["O", "4c", 0.4588, 0.25, 0], ["O", "4d", 0.1514, 0.8471, 0.25], ["O", "4d", 0.4102, 0.4451, 0.25]], "relaxed_in": "r²SCAN", "starting_structure": "a measured one from the Crystallography Open Database"}, "values": {"band_gap_in_TASK_in_eV": 3.88, "excess_of_the_least_direct_gap_over_the_band_gap_in_TASK_in_eV": 0.01}, "notes_on_the_results": {"notes": ["Band gap in TASK, by VASP, on the structure that r²SCAN gave: 3.88 eV, indirect, from a point near k = (0.5, 0, 0.33) to the zone-boundary point k = (0.5, 0, 0). The least direct gap is 3.90 eV, at the zone-boundary point k = (0.5, 0, 0). Here k is in the reciprocal axes of the conventional cell.", "Band gap in r²SCAN itself, by our DFT code in the ground state: 3.49 eV, indirect, from a point near k = (0.5, 0, 0.36) to the zone-boundary point k = (0.5, 0, 0)."]}, "run_times": {"this_calculation": ["VASP, TASK ground state and band-edge search (20 atoms, 24 k-points): 14 min on 16 vCPUs (AMD EPYC)."]}}